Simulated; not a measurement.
{"formula": "La2Co3Si5", "space_group": "Ibam", "property": "relaxed structure and formation energy", "method": {"name": "r²SCAN", "program": "dft", "known_error": "On magnetic metals in our tests, it missed measured formation enthalpies by 0.08 eV per atom and volumes by 2% on average. Its competing phases and elements may have used any of our builds. Put on one zero, their energies agreed within 0.13 meV per atom in nine of ten, but about one magnetic run in fifty ended in another state."}, "notes": ["A learned potential took the relaxation's first steps, and DFT finished it. No distortion of lower symmetry was looked for, except any that an order of spins or orbitals brings, so the crystal may be unstable against one.", "The hull is built from a list of measured and predicted phases of these elements, in the same method. Most of those were relaxed by a learned potential and then loosely by DFT, which in a few left the potential's cell as it was.", "In our tests the cohesive energies of 22 transition metals missed by 0.4 eV per atom on average, and a compound carries its elements' errors in proportion.", "The states at the Fermi level are averaged over about 0.1 eV.", "A label such as Co1 counts that element's sites, in the structure's order.", "The formation energy is relative to double hcp La, ferromagnetic fcc Co (lower in r²SCAN than its usual form) and diamond Si.", "r²SCAN puts the magnetic metals Cr, Fe and Co too low in energy beside many of their compounds, so one that has been made can seem unstable, most of all where that element is among its competing phases. In our tests, the formation energies of CoSb, Co₂P, Zr₂Co, HfCo₂, FeGe, FeSi and Cr₃Si lay about 0.1 to 0.2 eV per atom above measured ones, but those of Pt's alloys with Cr or Fe (CrPt₃, FePt, FePt₃ and Fe₃Pt) lay about as far below.", "r²SCAN can give a metal moments that are too large, or that the real one lacks, and can choose the wrong order."], "caution": "Some of these results are doubtful; see the notes after them.", "structure": {"cell": {"a": 9.73, "b": 11.524, "c": 5.756}, "sites": [["La", "8j", 0.2411, 0.3703, 0], ["Co", "4a", 0, 0, 0.25], ["Co", "8j", 0.114, 0.6336, 0], ["Si", "4b", 0.5, 0, 0.25], ["Si", "8g", 0, 0.2432, 0.25], ["Si", "8j", 0.1427, 0.1069, 0]], "relaxed_in": "r²SCAN", "before_relaxation": {"source": "a calculated one from the Alexandria database", "space_group": "Ibam", "cell": {"a": 9.762, "b": 11.588, "c": 5.724}, "sites": [["La", "8j", 0.2376, 0.3691, 0], ["Co", "4a", 0, 0, 0.25], ["Co", "8j", 0.1123, 0.6353, 0], ["Si", "4b", 0.5, 0, 0.25], ["Si", "8g", 0, 0.2359, 0.25], ["Si", "8j", 0.1464, 0.1048, 0]]}}, "values": {"formation_energy_eV_per_atom": -0.62, "energy_above_hull_meV_per_atom": 40, "cohesive_energy_eV_per_atom": 5.16, "band_gap_eV": 0.0, "states_at_fermi_level_per_eV_per_atom": 0.52, "unenhanced_sommerfeld_coefficient_mJ_per_K2_per_mol_of_atoms": 1.22, "density_g_per_cm3": 6.12, "volume_Å3_per_atom": 16.14, "magnetic_order": "antiferromagnetic", "kind_of_order_is_decided_in_this_method": false, "net_moment_μB_per_formula_unit": 0.0, "dimensions_of_bonding": 3, "is_polar": false, "nearest_neighbours_Å": {"Co–Si": 2.31, "La–Si": 2.95}, "neighbours": {"La": "10 Si at 2.95 to 3.18 Å, 7 Co at 3.07 to 3.46 Å and 2 La at 4.00 Å [1 more Si at 3.92 Å]", "Co1": "6 Si (4 at 2.35 and 2 at 2.80 Å), 2 Co at 2.88 Å and 4 La at 3.26 Å", "Co2": "5 Si (2 at 2.31, 2 at 2.38 and 1 at 2.39 Å) and 4 La (1 at 3.07, 2 at 3.13 and 1 at 3.28 Å)", "Si1": "4 Co at 2.38 Å, 4 Si (2 at 2.88 and 2 at 2.96 Å) and 4 La at 3.13 Å", "Si2": "3 Co (2 at 2.31 and 1 at 2.80 Å), 2 Si at 2.54 Å and 4 La (2 at 3.12 and 2 at 3.18 Å) [3 more Si at 2.88 to 2.96 Å]", "Si3": "3 Co (2 at 2.35 and 1 at 2.39 Å), 2 Si at 2.54 Å and 4 La (1 at 2.95, 2 at 3.10 and 1 at 3.18 Å)"}, "lowest_mixture_of_other_formulas": [{"formula": "LaCoSi2", "space_group": "R-3m", "share_of_atoms": 0.8, "formation_energy_eV_per_atom": -0.705, "structure_is_from": "Alexandria"}, {"formula": "CoSi", "space_group": "P2_13", "share_of_atoms": 0.2, "formation_energy_eV_per_atom": -0.479, "structure_is_from": "the Materials Project"}], "energy_above_that_mixture_meV_per_atom": 40}, "notes_on_the_results": {"notes": ["No other structure of this formula was found to lie lower.", "The relaxed crystal is itself among the listed phases, one built by analogy with a form of Ce₂Co₃Si₅.", "The magnetic order is undecided, since the lowest states are too close to rank with confidence."]}, "run_times": {"relaxation_and_ground_state": ["The learned potential PET-OMat, first guess at the structure, which DFT may not use (20 atoms): 10 s on 4 vCPUs (AMD EPYC).", "r²SCAN single point, 2 runs (20 atoms): 16 s (144 k-points, light settings) and 27 s (32 k-points, spin-polarised) on 4 vCPUs (AMD EPYC).", "r²SCAN single point, 13 runs (spin-polarised): from 17 s (20 atoms, 160 k-points, light settings) to 67 s (40 atoms, 160 k-points) on 16 vCPUs (AMD EPYC), summing to 7.9 min.", "r²SCAN relaxation, 2 runs (spin-polarised): 39 s (20 atoms, 144 k-points, 6 steps) and 93 s (40 atoms, 160 k-points, 5 steps) on 16 vCPUs (AMD EPYC).", "r²SCAN single point with band energies (40 atoms, 160 k-points, bands at 132 k-points, spin-polarised): 3.4 min on 16 vCPUs (AMD EPYC).", "Together these used 3.6 vCPU-hours."]}}